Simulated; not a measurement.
{"formula": "Na2OsO4", "space_group": "P-62m", "property": "refractive index and optical absorption", "method": {"name": "r²SCAN by independent particles, moved to HSE06's gap, without excitons, local fields, phonons or spin–orbit coupling", "program": "dft"}, "notes": ["The onsets share the error of HSE06's gap. In our tests on 13 compounds of Ru, Rh or Os without moments, to which it gave under 2.3 eV, HSE06's gap was always wider than the measured one, by 0.35 eV on average.", "Coordinates of k are in the reciprocal axes of the conventional cell.", "The remaining notes are on the crystal's structure and ground state.", "A real form can lie above another if it is made at high pressure or temperature. DFT can also misrank two forms, as r²SCAN puts rutile above anatase, and hcp Co above bcc."], "caution": "Some of these results are doubtful; see the notes after them.", "values": {"refractive_index_at_long_wavelengths": 2.23, "electronic_permittivity": 4.96, "refractive_index_at_589_nm": 2.34, "refractive_index_at_589_nm_by_polarisation": {"across c": 2.28, "along c": 2.48}, "birefringence_at_long_wavelengths": 0.024, "birefringence_at_589_nm": 0.205, "abbe_number": null, "onset_of_direct_absorption_at_1_per_μm_eV": 1.94, "onset_above_band_gap_eV": 0.16, "onset_of_direct_absorption_at_10_per_μm_eV": 3.89, "direct_absorption_at_589_nm_per_μm": 7.0, "efficiency_of_an_ideal_solar_cell_0.5_μm_thick_by_direct_absorption_percent": 19.3}, "structure": {"cell": {"a": 9.495, "c": 3.159}, "sites": [["Na", "1a", 0, 0, 0], ["Na", "2d", "1/3", "2/3", 0.5], ["Na", "3g", 0.3049, 0, 0.5], ["Os", "3f", 0.6703, 0, 0], ["O", "3g", 0.5425, 0, 0.5], ["O", "3g", 0.8064, 0, 0.5], ["O", "6j", 0.2159, 0.4325, 0]], "relaxed_in": "r²SCAN", "starting_structure": "a calculated one from the Materials Project"}, "ground_state": {"method": "r²SCAN", "program": "dft", "energy_above_hull_meV_per_atom": 10, "magnetic_order": "none"}, "notes_on_the_results": {"notes": ["The shift to HSE06's gap, of 1.26 eV, is probably set by d or f levels. It would then be false for the other transitions, and this spectrum far from the real one.", "Every transition is moved up by 1.26 eV, which makes the least direct gap 1.92 eV, as in HSE06. The band gap in HSE06 is 1.77 eV, and without phonons nothing is absorbed between the two.", "The transition across r²SCAN's least direct gap, at a point near k = (0, 0, 0.24), is forbidden or nearly so: its Kane energy 2|p|²/m is under 0.01 eV. No transition at that point up to 3.0 eV higher has a mean Kane energy of 1 eV.", "The polarisations' onsets lie close together: their spread, from where one reaches 1 per μm to where all do, is 0.06 eV.", "Up to 9 eV, the mean ε₂, smoothed, has peaks of 1.4 at 2.1 eV, 8.2 at 4.6 eV, 7.6 at 5.8 eV and 6.4 at 7.3 eV.", "Light of 589 nm lies above the direct gap, so the index there is the real part of a complex one, which we haven't tested and which can change fast with the wavelength. The mean index doesn't rise from 656 nm to 486, where it is 2.50 and 2.24, so it has no Abbe number.", "Sunlight (AM1.5G) offers 20.4 mA/cm² above the band gap of 1.77 eV, of which a film 500 nm thick on a mirror, with no reflection at its front, absorbs 14.3 by direct transitions. With only the radiative loss of a perfect absorber with that gap, a film's efficiency would be 19.3%. That is as uncertain as the absorption near the edge.", "The shift exceeds the gap that it corrects, so the strength of the absorption near the edge is uncertain. If p, d or f levels of Os form a band edge, spin–orbit coupling mixes them, which can brighten a weak or forbidden transition, though not one that parity forbids.", "The remaining notes are on the crystal's structure and ground state.", "The crystal lies 10 meV per atom above another structure of this formula, one built by analogy with a form of Na₂UO₄, in space group Pba2.", "At its size, the gap in r²SCAN is typically 20 to 40% too narrow, by our tests, and can be under half the real one."], "on_the_method": {"known_error": "In our test on pyrite, in which so large a shift was set by d levels, this method put the edge of absorption over 1 eV too high."}}, "run_times": {"this_property": ["HSE06 single point with band energies (21 atoms, 81 k-points, bands at 5 k-points): 59 s on 16 vCPUs (AMD EPYC).", "r²SCAN single point with independent-particle optics, 2 runs (21 atoms, 176 k-points): 35 s (1 k-point for the optics, 42 empty bands) and 11 min (72 empty bands) on 4 vCPUs (AMD EPYC).", "Together these used 62 vCPU-minutes."]}}